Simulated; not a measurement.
{"material": "amorphous Ge₉Te₈₀Se₁₁", "family": "selector and phase-change alloys", "design": {"base": "Te", "second": "Se", "second_percent": 11, "third": "Ge", "third_percent": 9, "fourth": null, "fourth_percent": 0}, "nominal_atomic_percent": {"Ge": 9.0, "Se": 11.0, "Te": 80.0}, "method": "One cell of this glass, which learned potentials quenched from the melt and DFT then relaxed. One cell's values scatter about the glass's. The melts were cooled under a load, which was chosen to bring six trial glasses near their measured densities. So fast a quench leaves more disorder than a real glass has, and the composition may really crystallise or unmix. VASP then calculated the cells in r²SCAN+rVV10 at one k-point, without spin. A cell counts as relaxed if no force is over 0.15 eV/Å. A learned potential proposes how the ions follow a strain or a field, and directions in which it slides are pinned. That can leave one cell's modulus a fifth too high. The moduli are Voigt's averages, an upper bound. Neighbours are counted within 0.4 Å of the sum of their covalent radii but not across four-membered rings, and their means are over the atoms. The mean bond length averages each kind of bond's median. The formation energy is from the elements' crystals and molecules, whose runs had their own cutoff and k-meshes, with no correction. The electrons' responses are plain r²SCAN's. The spectrum is of independent electrons on a finer mesh, with the empty bands raised by HSE06's shift. Tauc's line is fitted where α is 100,000 to 400,000 per cm. The index is at 1550 nm, from that spectrum alone. The index leaves out the defects' absorption, below the Tauc gap or under 0.25 eV in r²SCAN. A nearly gapless cell's index can be a fifth from the others'.", "check_against_measurements": {"summary": "Against measurements on chalcogenide films and glasses, this method's mean error, and its root-mean-square error in a change, were: density 3% low and 4% (32 cases, and 1 with no value); Young's modulus 14% low and 20% (32 cases); index 7% high and 11% (18 cases); dielectric constant κ 4% high and 24% (8 cases, and 2 with no value); Tauc gap 22% low and 29% (27 cases). Over amorphous materials of all sorts, they were 1% high and 2% for 50 bond lengths, and 1% high and 13% for 53 coordination numbers. Between like materials the Tauc gap did no better than predicting no change. There were too few cases to judge dielectric constant κ. No formation energy or thermal conductivity was compared.", "properties": {"density": {"bar": "met", "least_change_taken_as_resolved": "10%"}, "Young's modulus": {"bar": "missed, with an error in a change of 20%, against a bar of 13% and 44% for predicting no change", "least_change_taken_as_resolved": "22%"}, "refractive index": {"bar": "missed, with an error in a change of 11%, against a bar of 3.5% and 22% for predicting no change", "least_change_taken_as_resolved": "13%"}, "mean bond length": {"bar": "missed, with an error in a change of 2.7% among films, against a bar of 2% and 22% for predicting no change", "least_change_taken_as_resolved": "4%"}, "mean coordination number": {"bar": "missed, with an error in a change of 13% (15% among films), against a bar of 10% and 69% for predicting no change", "least_change_taken_as_resolved": "17%"}}, "failed": {"Tauc gap, between like materials": "an error in a change of 29%, against a bar of 9% and 24% for predicting no change"}}, "atoms_in_the_cell": {"Ge": 9, "Se": 11, "Te": 80}, "density_g_per_cm3": 5.458, "youngs_modulus_gpa": 20.466, "mean_coordination": 2.46, "mean_bond_length_angstrom": 2.768, "formation_energy_ev_per_atom": 0.074, "bulk_modulus_gpa": 15.955, "shear_modulus_gpa": 7.956, "failures": [], "structure_from_the_learned_potential": {"cubic_cell_side_angstrom": 15.121, "positions_angstrom": {"Ge": [[13.107, 12.571, 4.103], [6.57, 6.933, 7.828], [8.798, 11.392, 3.594], [0.644, 11.296, 3.354], [3.378, 3.709, 4.103], [8.953, 5.447, 5.947], [3.138, 9.822, 2.336], [1.228, 6.641, 2.724], [10.917, 12.546, 12.67]], "Se": [[10.026, 14.112, 14.207], [3.452, 7.484, 2.45], [1.235, 10.61, 1.145], [0.137, 13.571, 3.659], [7.223, 4.662, 7.429], [13.766, 10.264, 4.062], [0.728, 11.224, 7.301], [10.403, 6.609, 7.439], [5.917, 7.045, 10.122], [3.186, 1.342, 4.175], [2.658, 10.728, 4.486]], "Te": [[12.837, 10.356, 9.989], [5.634, 9.857, 12.952], [15.024, 7.026, 4.93], [9.873, 8.687, 4.496], [8.906, 11.548, 11.35], [11.254, 4.992, 0.554], [3.621, 13.441, 1.472], [12.049, 10.729, 14.3], [8.722, 4.414, 12.24], [3.144, 11.399, 12.78], [11.479, 13.239, 2.214], [10.747, 8.469, 1.884], [2.896, 10.42, 8.548], [8.645, 8.586, 7.629], [9.209, 3.081, 2.567], [2.548, 14.453, 9.385], [5.419, 2.216, 12.199], [0.063, 1.086, 6.153], [1.289, 3.917, 11.914], [9.626, 1.437, 7.473], [4.774, 7.647, 6.076], [10.668, 8.197, 13.518], [8.76, 10.276, 1.028], [9.615, 12.311, 6.838], [12.809, 4.296, 7.316], [10.682, 4.035, 9.351], [12.847, 13.881, 11.542], [7.396, 1.769, 9.116], [8.878, 14.803, 4.829], [2.5, 4.344, 6.523], [14.503, 7.588, 1.104], [5.725, 4.469, 3.29], [1.934, 8.938, 11.583], [5.244, 10.876, 1.216], [5.754, 9.698, 10.193], [0.318, 5.723, 14.0], [7.253, 2.105, 4.375], [10.898, 14.819, 9.466], [9.572, 1.752, 12.991], [7.168, 13.807, 14.022], [10.751, 3.903, 4.751], [3.941, 3.423, 14.16], [7.698, 6.872, 4.114], [12.853, 5.95, 2.761], [2.932, 13.667, 6.785], [13.019, 3.654, 14.072], [5.538, 0.032, 2.699], [14.761, 4.386, 9.539], [4.708, 0.649, 6.381], [14.422, 9.758, 12.799], [12.53, 13.331, 6.537], [6.918, 11.168, 7.084], [1.095, 0.256, 12.217], [0.87, 1.074, 14.847], [14.744, 12.29, 9.382], [6.603, 14.296, 8.395], [8.049, 13.911, 2.24], [12.48, 0.809, 5.434], [0.014, 1.089, 8.893], [7.299, 1.485, 14.736], [13.868, 6.964, 10.099], [13.286, 0.988, 0.005], [2.649, 7.802, 7.78], [6.269, 10.95, 4.382], [5.271, 5.881, 14.206], [9.792, 8.938, 10.986], [13.616, 12.953, 0.387], [1.721, 4.166, 2.097], [15.083, 4.095, 5.444], [7.775, 4.778, 14.844], [3.276, 5.549, 10.789], [2.457, 7.62, 14.003], [11.904, 1.923, 10.837], [5.065, 13.156, 10.433], [11.612, 10.326, 7.396], [11.475, 6.007, 11.308], [6.728, 8.326, 1.007], [4.23, 14.04, 13.935], [4.282, 3.254, 9.723], [0.333, 12.589, 12.86]]}}, "structure_relaxed_by_dft": {"cubic_cell_side_angstrom": 15.282, "positions_angstrom": {"Ge": [[13.296, 12.637, 4.207], [6.627, 7.0, 7.873], [8.816, 11.812, 3.594], [0.689, 11.37, 3.486], [3.48, 3.748, 4.109], [9.112, 5.628, 6.026], [3.213, 10.001, 2.397], [1.382, 6.747, 2.636], [11.07, 12.589, 12.705]], "Se": [[10.095, 14.092, 14.289], [3.592, 7.648, 2.338], [1.283, 10.785, 1.253], [0.143, 13.649, 3.737], [7.365, 4.751, 7.434], [13.984, 10.32, 4.214], [0.756, 11.412, 7.561], [10.481, 6.793, 7.603], [5.841, 7.0, 10.137], [3.41, 1.36, 4.122], [2.664, 10.687, 4.623]], "Te": [[12.96, 10.47, 10.152], [5.837, 9.501, 13.135], [0.056, 7.181, 4.845], [9.918, 9.013, 4.598], [9.002, 11.454, 11.595], [11.327, 5.322, 0.691], [3.71, 13.824, 1.371], [12.291, 10.831, 14.402], [8.671, 4.268, 12.28], [3.251, 11.216, 13.046], [11.669, 13.197, 2.245], [10.884, 8.738, 2.04], [2.884, 10.367, 8.867], [8.659, 8.718, 7.792], [9.238, 3.466, 2.618], [2.419, 14.791, 9.408], [5.254, 2.048, 12.284], [0.147, 1.197, 6.004], [1.224, 3.656, 12.172], [9.415, 1.436, 7.784], [4.843, 7.83, 6.136], [10.959, 8.259, 13.633], [8.952, 10.584, 1.04], [9.739, 12.515, 6.878], [12.925, 4.271, 7.455], [10.818, 4.104, 9.382], [13.017, 14.116, 11.825], [7.411, 1.639, 9.739], [9.044, 15.148, 4.941], [2.494, 4.384, 6.5], [14.774, 7.596, 0.968], [5.804, 4.597, 3.351], [1.924, 8.82, 11.707], [5.288, 11.265, 1.41], [5.741, 9.59, 10.317], [0.084, 5.523, 14.192], [7.304, 2.266, 4.386], [11.045, 15.059, 9.491], [9.636, 1.77, 13.151], [7.413, 13.612, 14.021], [10.811, 3.968, 4.873], [4.115, 3.437, 14.442], [7.857, 7.124, 4.255], [13.083, 6.198, 2.858], [2.905, 13.775, 6.869], [12.776, 3.655, 14.285], [5.75, 0.277, 2.609], [14.857, 4.239, 9.732], [4.836, 0.437, 6.461], [14.595, 9.795, 12.883], [12.718, 13.541, 6.593], [7.074, 11.448, 7.168], [1.039, 0.094, 12.268], [0.717, 0.992, 14.897], [14.911, 12.498, 9.629], [6.6, 14.389, 8.644], [8.415, 14.387, 2.29], [12.72, 0.777, 5.338], [15.2, 1.051, 8.741], [7.152, 1.07, 14.483], [14.055, 6.844, 10.329], [13.305, 1.012, 0.004], [2.689, 7.813, 7.838], [6.276, 11.453, 4.398], [5.274, 5.937, 14.082], [10.025, 8.873, 11.105], [13.753, 13.079, 0.393], [1.834, 4.223, 2.085], [15.258, 4.218, 5.411], [7.918, 5.387, 14.699], [2.935, 5.474, 10.943], [2.208, 7.476, 14.169], [12.032, 1.951, 10.926], [4.868, 13.268, 10.501], [11.762, 10.56, 7.56], [11.625, 6.019, 11.427], [6.861, 8.753, 0.922], [4.27, 13.911, 13.887], [4.561, 3.581, 9.87], [0.512, 12.508, 12.955]]}}, "run_times": ["melt and quench on a learned NEP in LAMMPS, and an anneal on PET-MAD-S 1.6, 6 runs (100 atoms): 778 to 1,243 s each on 4 vCPUs (AMD EPYC).", "r²SCAN+rVV10 relaxation in VASP, 6 runs (100 atoms): 820 to 3,302 s each on 16 vCPUs (AMD EPYC, Intel Xeon).", "a step, with no result, 4 runs: 62 to 175 s each on 16 vCPUs (AMD EPYC, Intel Xeon).", "r²SCAN+rVV10 elastic constants in VASP, 6 runs (100 atoms): 1,043 to 1,865 s each on 16 vCPUs (AMD EPYC, Intel Xeon).", "HSE06 levels in VASP, 4 runs (100 atoms): 204 to 352 s each on 16 vCPUs (AMD EPYC).", "r²SCAN optical spectrum in VASP, 4 runs (100 atoms): 662 to 1,090 s each on 16 vCPUs (AMD EPYC)."]}